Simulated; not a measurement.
{"formula": "AgInGeS4", "space_group": "I-4", "property": "orbital make-up of the electronic states", "method": {"name": "r²SCAN, with Löwdin's projections of the states", "program": "our DFT code", "known_error": "In our tests on 61 crystals, our DFT code and VASP agreed within 0.05 eV on a centre and 1 point on a share nine times in ten, but another choice of orbitals often changes a share by 10 to 60% of itself, and typically moves a centre by 0.1 eV, or by 0.3 for an early metal's d and 0.7 for a metal's p."}, "notes": ["Our DFT code projects the states on free atoms' orbitals, made orthogonal by Löwdin's method, and our own script averages over energy, so counts and shares are approximate.", "A shell's centre is the mean energy of the middle 80% of its filled states, over all its element's atoms, and its marks are the means around their 10% and 90% points. Its count includes its share of the bonds, so a formally empty shell has one too.", "Energies are from the valence-band top, and states are counted down to −12 eV, or −17 for In 5s, In 5p, Ge 4s, Ge 4p and S 3p. A shell may have gaps between its marks, so its centre is a mean and needn't be a level. Weight in a distant band can pull a mark far out, and the centre too.", "The shares of the highest filled and the lowest empty state are means over any states that are degenerate with them. Those within 0.3 eV can differ, since a flatter band nearby can outweigh that state.", "The rest of the states lies in shells that aren't named, such as most elements' outer s, or in no orbital, as between the atoms. Most metals' empty p shells aren't projected on, so their neighbours' counts and shares take in part of that weight.", "These states are calculated without spin–orbit coupling, which would split In 5p.", "The remaining notes are on the crystal's structure and ground state.", "r²SCAN puts Cu's and Ag's filled d levels too high, so such a compound's gap is typically 0.6 to 1.1 eV too narrow, and can close."], "values": {"filled_shells": {"Ag 4d": {"electrons_per_atom": 9.8, "centre_eV": -2.65, "lower_mark_eV": -3.9, "upper_mark_eV": -0.8}, "In 5s": {"electrons_per_atom": 1.0, "centre_eV": -6.35, "lower_mark_eV": -13.0, "upper_mark_eV": -3.2}, "In 5p": {"electrons_per_atom": 1.5, "centre_eV": null, "lower_mark_eV": null, "upper_mark_eV": -1.4}, "Ge 4s": {"electrons_per_atom": 1.2, "centre_eV": -9.95, "lower_mark_eV": -14.3, "upper_mark_eV": -6.5}, "Ge 4p": {"electrons_per_atom": 2.2, "centre_eV": null, "lower_mark_eV": null, "upper_mark_eV": -2.2}, "S 3p": {"electrons_per_atom": 4.6, "centre_eV": -2.54, "lower_mark_eV": -5.5, "upper_mark_eV": -0.5}}, "shares_within_0.3_eV_of_the_valence_band_top_percent": {"S 3p": 72, "Ag 4d": 24, "In 5p": 1, "Ge 4p": 1, "the rest": 3}, "shares_within_0.3_eV_of_the_conduction_band_bottom_percent": {"S 3p": 32, "In 5s": 22, "Ge 4s": 11, "Ag 4d": 1, "the rest": 34}, "shares_of_the_highest_filled_state_percent": {"S 3p": 72, "Ag 4d": 25, "In 5p": 1, "the rest": 2}, "shares_of_the_lowest_empty_state_percent": {"S 3p": 28, "In 5s": 22, "Ge 4s": 12, "the rest": 39}}, "structure": {"cell": {"a": 5.607, "c": 10.465}, "sites": [["Ag", "2a", 0, 0, 0], ["In", "2c", 0, 0.5, 0.25], ["Ge", "2b", 0, 0, 0.5], ["S", "8g", 0.2065, 0.2424, 0.6277]], "relaxed_in": "r²SCAN", "starting_structure": "a calculated one, made by putting other elements into a structure from the Materials Project or the Crystallography Open Database and relaxing it with the learned potential PET-OMat"}, "ground_state": {"method": "r²SCAN", "program": "our DFT code", "energy_above_hull_meV_per_atom": 0, "magnetic_order": "none"}, "notes_on_the_results": {"notes": ["Part of In 5p lies far down, among the s bands, which pull its lower mark down to −13.2 eV, and can pull its centre too, which comes out at −5.61 eV, so neither is given as a value.", "Part of Ge 4p lies far down, among the s bands, which pull its lower mark down to −12.6 eV, and can pull its centre too, which comes out at −6.27 eV, so neither is given as a value."]}, "run_times": {"this_property": ["Our DFT code, r²SCAN single point with density of states (7 atoms, 5×5×5 k-mesh, 11×11×11 k-mesh for the density of states): 15 s on 16 vCPUs (AMD EPYC)."]}}